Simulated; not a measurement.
{"formula": "BaAg4S3", "space_group": "Cmcm", "property": "relaxed structure and formation energy", "method": {"name": "r²SCAN", "program": "dft", "known_error": "On compounds other than oxides and halides in our tests, it missed measured formation enthalpies by 0.06 eV per atom and volumes by 1.6% on average. Its competing phases and elements may have used one too. Put on one zero, their energies agreed within 0.13 meV per atom in nine of ten, but about one magnetic run in fifty ended in another state."}, "notes": ["DFT took every step of the relaxation. No distortion of lower symmetry was looked for, except any that an order of spins or orbitals brings, so the crystal may be unstable against one.", "The hull is built from a list of measured and predicted phases of these elements, in the same method. Most of those were relaxed by a learned potential and then loosely by DFT, which in a few left the potential's cell as it was.", "In our tests the cohesive energies of 22 transition metals missed by 0.4 eV per atom on average, and a compound carries its elements' errors in proportion.", "A label such as Ag1 counts that element's sites, in the structure's order.", "The formation energy is relative to fcc Ag, bcc Ba and orthorhombic S₈.", "Our list of phases has no other structure of this formula, so none was compared.", "r²SCAN puts Cu's and Ag's filled d levels too high, so such a compound's gap is typically 0.6 to 1.1 eV too narrow, and can close."], "caution": "Some of these results are doubtful; see the notes after them.", "structure": {"cell": {"a": 4.302, "b": 14.518, "c": 11.358}, "sites": [["Ag", "8f", 0, 0.0036, 0.128], ["Ag", "8f", 0, 0.3897, 0.5222], ["Ba", "4c", 0, 0.2553, 0.25], ["S", "4c", 0, 0.5825, 0.25], ["S", "8f", 0, 0.1606, 0.5687]], "relaxed_in": "r²SCAN", "before_relaxation": {"source": "a guess, made by putting other elements into another crystal's structure, and relaxing or resizing it with learned potentials", "space_group": "Cmcm", "cell": {"a": 4.276, "b": 14.636, "c": 11.407}, "sites": [["Ag", "8f", 0, 0.0034, 0.1287], ["Ag", "8f", 0, 0.3885, 0.523], ["Ba", "4c", 0, 0.2552, 0.25], ["S", "4c", 0, 0.5856, 0.25], ["S", "8f", 0, 0.1599, 0.572]]}}, "values": {"formation_energy_eV_per_atom": -0.693, "energy_above_hull_meV_per_atom": 33, "cohesive_energy_eV_per_atom": 3.49, "band_gap_eV": 0.62, "gap_is_direct": true, "least_direct_gap_eV": 0.62, "density_g_per_cm3": 6.23, "volume_Å3_per_atom": 22.17, "magnetic_order": "none", "dimensions_of_bonding": 3, "is_polar": false, "nearest_neighbours_Å": {"Ag–S": 2.48, "Ba–S": 3.22}, "neighbours": {"Ag1": "3 S (1 at 2.48 and 2 at 2.80 Å) and 6 Ag (1 at 2.77, 3 at 2.91 and 2 at 3.20 Å) [1 more S at 3.19 Å]", "Ag2": "4 S (2 at 2.50, 1 at 2.62 and 1 at 3.37 Å) and 5 Ag (2 at 2.91, 2 at 3.20 and 1 at 3.24 Å)", "Ba": "8 S (4 at 3.22, 2 at 3.31 and 2 at 3.87 Å) and 2 Ag at 3.66 Å", "S1": "6 Ag (2 at 2.62 and 4 at 2.80 Å) and 2 Ba at 3.31 Å", "S2": "5 Ag (3 at 2.48 to 2.50 and 2 at 3.19 to 3.37 Å) and 3 Ba (2 at 3.22 and 1 at 3.87 Å)"}, "lowest_mixture_of_other_formulas": [{"formula": "BaAg8S5", "space_group": "P2_1/m", "share_of_atoms": 0.583, "formation_energy_eV_per_atom": -0.473, "structure_is_from": "the Materials Project"}, {"formula": "BaAg2S2", "space_group": "R-3", "share_of_atoms": 0.417, "formation_energy_eV_per_atom": -1.079, "structure_is_from": "our own calculations"}], "energy_above_that_mixture_meV_per_atom": 33}, "notes_on_the_results": {"notes": ["With a gap as narrow as this crystal's, r²SCAN can put the wrong valley lowest, as it does in Ge.", "Through its 3 S, Ag1 shares edges with 1 Ag and 1 Ba, and corners with 11 Ag (Ag–S–Ag 65 to 173°) and 5 Ba. Through its 4 S, Ag2 shares faces with 3 Ba, edges with 2 Ag, and corners with 10 Ag (Ag–S–Ag 65 to 173°) and 2 Ba. Through its 8 S, Ba shares faces with 6 Ag and 2 Ba, edges with 2 Ag and 4 Ba, and corners with 14 Ag.", "Started from a learned potential's guess instead, DFT relaxes the crystal into another form, which isn't clearly lower.", "The BaAg₂S₂ in the mixture lies 27 meV per atom below a measured form, which is in space group P-3m1 (COD 1509711).", "The relaxed crystal is itself among the listed phases, one built by analogy with a form of BaCu₄S₃.", "No moments survive from a start with parallel spins.", "The band gap is direct, at Γ."]}, "run_times": {"relaxation_and_ground_state": ["The learned potential PET-MAD, first guess at the structure, which DFT may not use (16 atoms): 12 s on 4 vCPUs (Intel Xeon).", "r²SCAN single point, 9 runs (16 atoms): from 12 s (40 k-points, light settings) to 40 s (160 k-points) on 4 vCPUs (AMD EPYC), summing to 4.0 min.", "r²SCAN relaxation, 2 runs (16 atoms, 81 k-points): 11 s (3 steps) and 18 s (9 steps) on 16 vCPUs (AMD EPYC).", "r²SCAN relaxation (16 atoms, 24 k-points, 4 steps): 18 s on 4 vCPUs (AMD EPYC).", "r²SCAN single point with band energies (16 atoms, 80 k-points, bands at 99 k-points): 21 s on 16 vCPUs (AMD EPYC).", "r²SCAN single point with band energies (16 atoms, 80 k-points, bands at 4 k-points): 20 s on 4 vCPUs (AMD EPYC).", "Together these used 33 vCPU-minutes."]}}